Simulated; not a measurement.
{"material": "amorphous Hf₃₃La₃₀Al₂₉Si₈ oxide", "family": "amorphous high-κ oxides", "design": {"base": "Hf", "second": "Al", "second_percent": 29, "third": "Si", "third_percent": 8, "fourth": "La", "fourth_percent": 30, "nitrogen": 0}, "nominal_atomic_percent": {"Al": 10.72, "Hf": 12.2, "La": 11.09, "O": 63.03, "Si": 2.96}, "method": "One cell of this glass, which learned potentials quenched from the melt and DFT then relaxed. One cell's values scatter about the glass's. Springs kept the hot anions from pairing. So fast a quench leaves more disorder than a real glass has, and the composition may really crystallise or unmix. VASP then calculated the cells in r²SCAN+rVV10 at one k-point, without spin. A learned potential proposes how the ions follow a strain or a field, and directions in which it slides are pinned. That can leave one cell's modulus a fifth too high. The moduli are Voigt's averages, an upper bound. Neighbours are counted within 1.32 times the cation's usual distance to its three nearest anions, and their means are over the cations. The mean bond length averages each kind of bond's median. The formation energy is from the elements' crystals and molecules, with no correction. The electrons' responses are plain r²SCAN's. The spectrum is of independent electrons on a finer mesh, with the empty bands raised by HSE06's shift. Tauc's line is fitted where α is 30,000 to 200,000 per cm, and no gap is given where it ends well below the cells' lowest transitions. The index is at 633 nm, from ε∞ in a finite field, with that spectrum's dispersion.", "check_against_measurements": {"summary": "Against measurements on dense films and bulk glasses of oxides and oxynitrides, this method's mean error, and its root-mean-square error in a change, were: density 1% low and 5% (45 cases); Young's modulus 18% low and 21% (29 cases); index 1% high and 3% (34 cases); dielectric constant κ 3% low and 37% (76 cases); Tauc gap 13% low and 23% (31 cases, and 1 with no value). Over amorphous materials of all sorts, they were 1% high and 2% for 50 bond lengths, and 1% high and 13% for 53 coordination numbers. No formation energy or thermal conductivity was compared.", "properties": {"density": {"bar": "met", "least_change_taken_as_resolved": "12%"}, "Young's modulus": {"bar": "missed, with an error in a change of 21% (23% among films), against a bar of 11% and 64% for predicting no change", "least_change_taken_as_resolved": "26%"}, "refractive index": {"bar": "missed, with an error in a change of 4.1% among films, against a bar of 3.5% and 19% for predicting no change", "least_change_taken_as_resolved": "7%"}, "dielectric constant κ": {"bar": "missed, with an error in a change of 37% (45% among films), against a bar of 15% and 90% for predicting no change", "least_change_taken_as_resolved": "57%"}, "Tauc gap": {"bar": "missed, with an error in a change of 23%, against a bar of 9% and 39% for predicting no change", "least_change_taken_as_resolved": "26%"}, "mean bond length": {"bar": "missed, with an error in a change of 2.7% among films, against a bar of 2% and 22% for predicting no change", "least_change_taken_as_resolved": "4%"}, "mean coordination number": {"bar": "missed, with an error in a change of 13% (15% among films), against a bar of 10% and 69% for predicting no change", "least_change_taken_as_resolved": "17%"}}}, "known_limit": "In the comparison with measurements, five of nine films with much La or Zr had a calculated κ of 1.6 to 1.8 times the measured one, though two of LaLuO₃ had a third too little. So a rise in κ that comes from adding either may not be real.", "atoms_in_the_cell": {"Al": 11, "Hf": 12, "La": 11, "O": 63, "Si": 3}, "density_g_per_cm3": 6.26, "youngs_modulus_gpa": 105.966, "mean_coordination": 5.865, "mean_bond_length_angstrom": 2.168, "formation_energy_ev_per_atom": -3.539, "static_dielectric_constant": 17.305, "refractive_index": 1.923, "tauc_gap_ev": 5.839, "bulk_modulus_gpa": 107.857, "shear_modulus_gpa": 39.65, "electronic_dielectric_constant": 3.61, "hse06_gap_between_levels_at_gamma_ev": 5.64, "failures": [], "structure_from_the_learned_potential": {"cubic_cell_side_angstrom": 11.061, "positions_angstrom": {"Al": [[9.799, 8.414, 5.756], [1.264, 8.196, 5.611], [6.596, 9.982, 10.013], [6.808, 8.828, 1.708], [1.621, 1.628, 9.472], [4.151, 4.677, 3.26], [3.922, 5.565, 8.877], [1.883, 5.774, 3.663], [5.557, 7.015, 10.511], [8.838, 1.921, 5.286], [0.05, 0.026, 4.403]], "Hf": [[5.396, 0.466, 3.517], [10.851, 4.36, 10.86], [6.992, 5.809, 1.694], [0.657, 5.724, 8.08], [6.453, 8.799, 5.049], [0.14, 10.562, 1.078], [0.816, 9.538, 8.486], [0.335, 2.188, 6.984], [6.388, 5.566, 5.062], [9.959, 7.082, 2.434], [9.934, 5.292, 5.153], [5.221, 2.114, 9.211]], "La": [[3.356, 3.825, 6.344], [3.757, 10.74, 0.094], [3.967, 10.428, 7.47], [9.007, 2.761, 2.191], [9.23, 1.469, 9.89], [8.185, 10.669, 7.34], [9.28, 7.78, 9.975], [1.803, 7.341, 11.039], [3.873, 8.223, 3.015], [2.006, 2.198, 2.488], [7.624, 4.78, 8.621]], "O": [[0.849, 0.211, 2.857], [6.478, 9.765, 3.159], [9.288, 3.426, 4.527], [4.368, 5.411, 4.939], [3.901, 6.421, 10.406], [0.106, 4.294, 6.536], [6.463, 7.227, 3.752], [8.714, 5.307, 2.455], [4.732, 2.037, 4.695], [0.534, 7.527, 8.952], [9.04, 3.449, 10.994], [5.985, 4.795, 3.186], [8.261, 10.112, 9.585], [2.692, 5.725, 7.613], [8.243, 7.836, 1.489], [2.436, 4.105, 4.025], [3.324, 1.16, 9.307], [6.49, 1.832, 2.418], [5.105, 1.894, 0.161], [3.847, 0.314, 2.458], [5.597, 0.035, 9.185], [0.259, 3.397, 1.512], [2.662, 9.474, 9.38], [10.644, 6.308, 0.596], [7.208, 2.444, 8.949], [9.897, 5.357, 9.045], [6.264, 10.064, 0.618], [6.15, 9.284, 7.212], [0.071, 9.368, 4.931], [5.522, 6.33, 8.471], [0.926, 1.274, 5.377], [7.885, 7.377, 8.148], [0.621, 0.537, 8.337], [1.534, 0.836, 0.178], [7.136, 1.351, 5.453], [9.512, 0.723, 4.251], [6.542, 3.973, 0.88], [8.193, 5.368, 6.11], [9.37, 7.219, 4.43], [4.832, 10.075, 5.013], [2.791, 8.938, 1.28], [9.632, 0.685, 0.974], [10.062, 9.275, 7.4], [1.416, 5.154, 9.892], [5.009, 1.603, 7.144], [10.973, 9.611, 10.345], [4.536, 3.934, 8.768], [4.182, 3.29, 2.106], [2.002, 2.723, 7.841], [10.948, 8.714, 1.91], [0.155, 2.691, 9.625], [7.124, 6.148, 10.664], [8.27, 9.329, 5.502], [0.163, 5.714, 3.491], [2.041, 9.161, 6.813], [6.016, 7.176, 6.26], [9.375, 1.764, 6.981], [5.62, 7.501, 1.242], [0.03, 6.996, 6.275], [3.167, 6.003, 2.433], [6.094, 3.765, 6.187], [2.201, 7.345, 4.452], [5.905, 8.433, 9.502]], "Si": [[5.827, 2.212, 5.891], [6.317, 7.708, 7.886], [5.591, 2.791, 1.415]]}}, "structure_relaxed_by_dft": {"cubic_cell_side_angstrom": 11.03, "positions_angstrom": {"Al": [[9.706, 8.408, 5.822], [1.201, 8.163, 5.631], [6.594, 9.948, 10.051], [6.766, 8.784, 1.767], [1.681, 1.649, 9.463], [4.099, 4.748, 3.188], [3.945, 5.529, 8.813], [1.828, 5.797, 3.64], [5.546, 7.013, 10.44], [8.83, 1.88, 5.28], [0.079, 0.02, 4.428]], "Hf": [[5.492, 0.473, 3.407], [10.781, 4.329, 10.872], [6.944, 5.824, 1.636], [0.662, 5.656, 8.096], [6.452, 8.79, 4.995], [0.365, 10.384, 1.168], [0.818, 9.491, 8.503], [0.329, 2.166, 7.04], [6.375, 5.555, 4.979], [9.859, 7.026, 2.493], [9.873, 5.269, 5.213], [5.26, 2.084, 9.126]], "La": [[3.346, 3.809, 6.273], [3.771, 10.708, 0.019], [3.919, 10.379, 7.412], [9.077, 2.645, 2.266], [9.306, 1.353, 9.986], [8.067, 10.657, 7.413], [9.258, 7.739, 9.957], [1.808, 7.239, 11.021], [3.658, 8.438, 2.996], [2.037, 2.177, 2.462], [7.581, 4.732, 8.607]], "O": [[1.007, 0.143, 2.951], [6.686, 9.834, 3.179], [9.24, 3.417, 4.566], [4.359, 5.428, 4.891], [3.901, 6.377, 10.344], [0.083, 4.254, 6.57], [6.396, 7.264, 3.657], [8.619, 5.268, 2.487], [4.705, 1.971, 4.591], [0.562, 7.465, 8.954], [9.003, 3.364, 0.023], [5.92, 4.81, 3.096], [8.267, 10.065, 9.664], [2.683, 5.686, 7.586], [8.183, 7.778, 1.492], [2.423, 4.138, 3.974], [3.362, 1.108, 9.18], [6.479, 1.928, 2.303], [5.033, 1.907, 0.104], [3.927, 0.19, 2.387], [5.677, 0.025, 9.117], [0.281, 3.393, 1.558], [2.7, 9.404, 9.332], [10.614, 6.276, 0.651], [7.245, 2.382, 8.913], [9.857, 5.309, 9.067], [6.196, 10.037, 0.675], [6.054, 9.252, 7.127], [0.017, 9.345, 4.979], [5.513, 6.341, 8.416], [0.937, 1.249, 5.441], [7.897, 7.437, 8.068], [0.658, 0.527, 8.379], [1.656, 0.897, 0.195], [7.117, 1.314, 5.356], [9.555, 0.788, 4.154], [6.342, 4.103, 0.689], [8.125, 5.306, 6.149], [9.247, 7.198, 4.505], [4.775, 9.967, 4.844], [2.409, 9.131, 1.262], [9.835, 0.635, 1.051], [10.027, 9.256, 7.466], [1.412, 5.089, 9.905], [5.014, 1.574, 7.061], [11.011, 9.523, 10.383], [4.613, 3.922, 8.671], [4.125, 3.333, 2.05], [2.013, 2.756, 7.859], [10.827, 8.675, 2.052], [0.167, 2.679, 9.618], [7.154, 6.212, 10.578], [8.238, 9.394, 5.551], [0.106, 5.701, 3.554], [2.007, 9.142, 6.798], [6.063, 7.137, 6.195], [9.354, 1.674, 6.96], [5.541, 7.521, 1.198], [0.003, 6.955, 6.305], [3.076, 6.09, 2.385], [6.047, 3.739, 6.055], [2.148, 7.368, 4.436], [5.904, 8.437, 9.453]], "Si": [[5.8, 2.18, 5.784], [6.314, 7.7, 7.818], [5.528, 2.868, 1.317]]}}, "run_times": ["melt and quench on the learned potential PET-MAD-S 1.6, 6 runs (100 to 103 atoms): 5,113 to 9,048 s each on 4 vCPUs (AMD EPYC).", "r²SCAN+rVV10 relaxation in VASP, 6 runs (100 to 103 atoms): 342 to 4,093 s each on 16 vCPUs (AMD EPYC, Intel Xeon).", "r²SCAN response to a field in VASP, 4 runs (100 to 103 atoms): 1,158 to 3,073 s each on 16 vCPUs (AMD EPYC, Intel Xeon).", "r²SCAN+rVV10 force constants in VASP, 4 runs (100 to 103 atoms): 616 to 2,766 s each on 16 vCPUs (AMD EPYC, Intel Xeon).", "r²SCAN+rVV10 elastic constants in VASP, 6 runs (100 to 103 atoms): 1,207 to 3,903 s each on 16 vCPUs (AMD EPYC, Intel Xeon).", "HSE06 levels in VASP, 4 runs (100 to 103 atoms): 375 to 533 s each on 16 vCPUs (AMD EPYC).", "r²SCAN optical spectrum in VASP, 4 runs (100 to 103 atoms): 1,059 to 1,242 s each on 16 vCPUs (AMD EPYC)."]}